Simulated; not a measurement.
{"series": "The ions of RhOIₙ, in the gas", "what_changes": "the number of I ligands, n", "about": "These values are gathered from the members' own records, and the series may have further members that aren't given here. A pair of members is compared in the methods that have both. The methods disagree on it if two put it in opposite orders, each by more than any stated margin, and it's otherwise too close to tell if one is within that margin. Signs are counted likewise. A percentage is null where the mean size is within the margin. Agreement between methods doesn't show that they're right.", "quantities": [{"quantity": "the vertical ionisation energy, in eV", "methods_and_checks": ["Single points in PySCF, in a triple-zeta basis with diffuse functions (quadruple zeta for CCSD(T)), on ωB97X-D3(BJ) structures, with a shared spin–orbit shift and, unless the value is vertical, zero-point energy. A member may never have been made. The check that follows covers only the members that are marked as within it. On 24 measured vertical ionisation energies of transition metals' compounds (d⁰ and d¹⁰ halides and oxides, metallocenes and two carbonyls), ωB97M-V is off by a mean of 0.22 eV (2.3%), which passes the limit of 5% that was set beforehand, as do its trends."], "members": [{"member": "RhO", "ωB97M-V": 8.67, "PBE0-D3(BJ)": 8.81, "r²SCAN-D4": 8.86, "B2GP-PLYP-D3(BJ)": 8.89, "CCSD(T)": 8.65}, {"member": "RhOI", "note": "In ωB97M-V, RhOI⁺ at the neutral's structure is a mixture of spins (⟨S²⟩ is 1.68, against 0.75 for a pure doublet), and no energy is corrected for that.", "ωB97M-V": 9.18, "PBE0-D3(BJ)": 9.16, "r²SCAN-D4": 8.99, "B2GP-PLYP-D3(BJ)": 9.35, "CCSD(T)": 9.18}, {"member": "RhOI2", "ωB97M-V": 9.37, "PBE0-D3(BJ)": 9.08, "r²SCAN-D4": 8.82, "B2GP-PLYP-D3(BJ)": 8.99, "CCSD(T)": 9.06}], "agreement": {"margin": 0.05, "all methods": {"on_each_member's_sign": {"agree": 3, "disagree": 0}, "on_each_pair's_order": {"agree": 1, "disagree": 1, "too_close_to_tell": 1}}, "PBE0-D3(BJ) against ωB97M-V": {"on_each_member's_sign": {"agree": 3, "disagree": 0}, "on_each_pair's_order": {"agree": 2, "disagree": 1}, "mean_difference": -0.0567, "mean_absolute_difference_as_percent_of_the_mean_size": 1.7, "mean_absolute_difference_in_changes_between_members_as_percent_of_their_mean_size": 61.4}, "r²SCAN-D4 against ωB97M-V": {"on_each_member's_sign": {"agree": 3, "disagree": 0}, "on_each_pair's_order": {"agree": 1, "disagree": 1, "too_close_to_tell": 1}, "mean_difference": -0.183, "mean_absolute_difference_as_percent_of_the_mean_size": 3.4, "mean_absolute_difference_in_changes_between_members_as_percent_of_their_mean_size": 105.7}, "B2GP-PLYP-D3(BJ) against ωB97M-V": {"on_each_member's_sign": {"agree": 3, "disagree": 0}, "on_each_pair's_order": {"agree": 2, "disagree": 1}, "mean_difference": 0.00333, "mean_absolute_difference_as_percent_of_the_mean_size": 2.8, "mean_absolute_difference_in_changes_between_members_as_percent_of_their_mean_size": 85.7}, "CCSD(T) against ωB97M-V": {"on_each_member's_sign": {"agree": 3, "disagree": 0}, "on_each_pair's_order": {"agree": 2, "disagree": 1}, "mean_difference": -0.11, "mean_absolute_difference_as_percent_of_the_mean_size": 1.2, "mean_absolute_difference_in_changes_between_members_as_percent_of_their_mean_size": 44.3}}}, {"quantity": "the adiabatic ionisation energy, in eV", "methods_and_checks": ["Single points in PySCF, in a triple-zeta basis with diffuse functions (quadruple zeta for CCSD(T)), on ωB97X-D3(BJ) structures, with a shared spin–orbit shift and, unless the value is vertical, zero-point energy. A member may never have been made. Each ion has the lowest form that any start reached. Other isomers weren't searched for, and may lie lower. The check that follows covers only the members that are marked as within it. On 23 measured adiabatic ionisation energies of transition metals' compounds (small oxides, carbonyls, Cp compounds and three monofluorides), ωB97M-V is off by a mean of 0.22 eV (2.9%), which passes the limit of 5% that was set beforehand, as do its trends."], "members": [{"member": "RhO", "ωB97M-V": 8.6, "PBE0-D3(BJ)": 8.74, "r²SCAN-D4": 8.84, "B2GP-PLYP-D3(BJ)": 8.68, "CCSD(T)": 8.64}, {"member": "RhOI", "note": "The doublet of RhOI⁺ lies too close to its quartet to be sure of its spin.", "ωB97M-V": 9.14, "PBE0-D3(BJ)": 9.08, "r²SCAN-D4": 8.92, "B2GP-PLYP-D3(BJ)": 9.28, "CCSD(T)": 9.13}, {"member": "RhOI2", "note": "RhOI2⁺ has 1 new I–I contact at a bonding distance (2.64 Å). So this value isn't comparable with an intact ion's. ωB97M-V is 0.40 eV from CCSD(T) for this value, so the main value is unsure. In PBE0-D3(BJ), r²SCAN-D4, B2GP-PLYP-D3(BJ) and CCSD(T) the adiabatic ionisation energy is above the vertical one, by up to 0.87 eV in electronic energy, which a method's own lowest structures and states couldn't give. These are single points on ωB97X-D3(BJ)'s, so at least one of the two values is poor there.", "ωB97M-V": 9.13, "PBE0-D3(BJ)": 9.4, "r²SCAN-D4": 9.81, "B2GP-PLYP-D3(BJ)": 9.85, "CCSD(T)": 9.53}], "agreement": {"margin": 0.05, "all methods": {"on_each_member's_sign": {"agree": 3, "disagree": 0}, "on_each_pair's_order": {"agree": 2, "disagree": 0, "too_close_to_tell": 1}}, "PBE0-D3(BJ) against ωB97M-V": {"on_each_member's_sign": {"agree": 3, "disagree": 0}, "on_each_pair's_order": {"agree": 2, "disagree": 0, "too_close_to_tell": 1}, "mean_difference": 0.117, "mean_absolute_difference_as_percent_of_the_mean_size": 1.7, "mean_absolute_difference_in_changes_between_members_as_percent_of_their_mean_size": 61.1}, "r²SCAN-D4 against ωB97M-V": {"on_each_member's_sign": {"agree": 3, "disagree": 0}, "on_each_pair's_order": {"agree": 2, "disagree": 0, "too_close_to_tell": 1}, "mean_difference": 0.233, "mean_absolute_difference_as_percent_of_the_mean_size": 4.2, "mean_absolute_difference_in_changes_between_members_as_percent_of_their_mean_size": 166.7}, "B2GP-PLYP-D3(BJ) against ωB97M-V": {"on_each_member's_sign": {"agree": 3, "disagree": 0}, "on_each_pair's_order": {"agree": 2, "disagree": 0, "too_close_to_tell": 1}, "mean_difference": 0.313, "mean_absolute_difference_as_percent_of_the_mean_size": 3.5, "mean_absolute_difference_in_changes_between_members_as_percent_of_their_mean_size": 118.5}, "CCSD(T) against ωB97M-V": {"on_each_member's_sign": {"agree": 3, "disagree": 0}, "on_each_pair's_order": {"agree": 2, "disagree": 0, "too_close_to_tell": 1}, "mean_difference": 0.143, "mean_absolute_difference_as_percent_of_the_mean_size": 1.7, "mean_absolute_difference_in_changes_between_members_as_percent_of_their_mean_size": 75.9}}}, {"quantity": "the adiabatic electron affinity, in eV", "methods_and_checks": ["Single points in PySCF, in a triple-zeta basis with diffuse functions (quadruple zeta for CCSD(T)), on ωB97X-D3(BJ) structures, with a shared spin–orbit shift and, unless the value is vertical, zero-point energy. A member may never have been made. Each ion has the lowest form that any start reached. Other isomers weren't searched for, and may lie lower. The check that follows covers only the members that are marked as within it. On 36 measured adiabatic electron affinities of transition metals' compounds (mostly oxides and carbonyls, with only two halides), ωB97M-V is off by a mean of 0.20 eV (9.8%), which passes the limit of 12% that was set beforehand, as do its trends."], "members": [{"member": "RhO", "note": "It's within the check. ωB97M-V's adiabatic electron affinity is 0.38 eV (24%) below the measured value that our check had for this molecule. CCSD(T) is within 0.02 eV of it. ωB97M-V is 0.36 eV from CCSD(T) for this value, so the main value is unsure. Its own record has more doubts.", "ωB97M-V": 1.2, "PBE0-D3(BJ)": 1.31, "r²SCAN-D4": 1.53, "B2GP-PLYP-D3(BJ)": 1.45, "CCSD(T)": 1.56}, {"member": "RhOI", "ωB97M-V": 3.08, "PBE0-D3(BJ)": 2.9, "r²SCAN-D4": 2.75, "B2GP-PLYP-D3(BJ)": 2.78, "CCSD(T)": 2.93}, {"member": "RhOI2", "ωB97M-V": 3.7, "PBE0-D3(BJ)": 3.42, "r²SCAN-D4": 3.21, "B2GP-PLYP-D3(BJ)": 3.23, "CCSD(T)": 3.4}], "agreement": {"margin": 0.05, "all methods": {"on_each_member's_sign": {"agree": 3, "disagree": 0}, "on_each_pair's_order": {"agree": 3, "disagree": 0}}, "PBE0-D3(BJ) against ωB97M-V": {"on_each_member's_sign": {"agree": 3, "disagree": 0}, "on_each_pair's_order": {"agree": 3, "disagree": 0}, "mean_difference": -0.117, "mean_absolute_difference_as_percent_of_the_mean_size": 7.1, "mean_absolute_difference_in_changes_between_members_as_percent_of_their_mean_size": 15.6}, "r²SCAN-D4 against ωB97M-V": {"on_each_member's_sign": {"agree": 3, "disagree": 0}, "on_each_pair's_order": {"agree": 3, "disagree": 0}, "mean_difference": -0.163, "mean_absolute_difference_as_percent_of_the_mean_size": 14.4, "mean_absolute_difference_in_changes_between_members_as_percent_of_their_mean_size": 32.8}, "B2GP-PLYP-D3(BJ) against ωB97M-V": {"on_each_member's_sign": {"agree": 3, "disagree": 0}, "on_each_pair's_order": {"agree": 3, "disagree": 0}, "mean_difference": -0.173, "mean_absolute_difference_as_percent_of_the_mean_size": 12.8, "mean_absolute_difference_in_changes_between_members_as_percent_of_their_mean_size": 28.8}, "CCSD(T) against ωB97M-V": {"on_each_member's_sign": {"agree": 3, "disagree": 0}, "on_each_pair's_order": {"agree": 3, "disagree": 0}, "mean_difference": -0.03, "mean_absolute_difference_as_percent_of_the_mean_size": 10.2, "mean_absolute_difference_in_changes_between_members_as_percent_of_their_mean_size": 26.4}}}, {"quantity": "the peak of the total cross section for ionisation by electrons, in Å²", "methods_and_checks": ["The binary-encounter-Bethe (BEB) model, on PySCF's Hartree–Fock orbitals with its threshold moved to DFT's ionisation energy, or on G₀W₀'s levels from ωB97X-D3(BJ). Both have core potentials beyond Ne. On 1 measured peak cross section of a transition metal's compound, BEB on Hartree–Fock's levels is off by 0.30 Å² (2.0%), but that is too few to judge."], "members": [{"member": "RhO", "BEB on Hartree–Fock's levels": 7.37, "BEB on G₀W₀'s levels": 8.58}, {"member": "RhOI", "BEB on Hartree–Fock's levels": 11.1, "BEB on G₀W₀'s levels": 12.5}, {"member": "RhOI2", "BEB on Hartree–Fock's levels": 15.1, "BEB on G₀W₀'s levels": 17.2}], "agreement": {"BEB on G₀W₀'s levels against BEB on Hartree–Fock's levels": {"on_each_member's_sign": {"agree": 3, "disagree": 0}, "on_each_pair's_order": {"agree": 3, "disagree": 0}, "mean_difference": 1.57, "mean_absolute_difference_as_percent_of_the_mean_size": 14.0, "mean_absolute_difference_in_changes_between_members_as_percent_of_their_mean_size": 11.5}}}, {"quantity": "the mean static electronic polarisability, in Å³", "methods_and_checks": ["ωB97M-V without its VV10 term, in PySCF, with all electrons in x2c-TZVPPall and diffuse functions. The polarisability is the electronic part alone, from the dipole in small static fields. The check that follows covers only the members that are marked as within it. On 16 measured polarisabilities (of hydrides, halides, three metallocenes and OsO4), ωB97M-V is off by a mean of 0.31 Å³ (3.6%), which passes the limit of 6% that was set beforehand, as do its trends."], "members": [{"member": "RhO", "ωB97M-V": 5.6}, {"member": "RhOI", "ωB97M-V": 11.4}, {"member": "RhOI2", "ωB97M-V": 17.4}]}]}